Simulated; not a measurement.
{"formula": "CsZn2(BO3)Cl2", "space_group": "R32", "property": "Seebeck coefficient against doping and temperature", "of": {"carriers": "electrons"}, "method": {"name": "Boltzmann equation at a constant relaxation time, on r²SCAN's bands with spin–orbit coupling", "program": "The DFT code and BoltzTraP2 26.3.1", "known_error": "In our only tests with gaps over 1 eV in r²SCAN, on three oxides and TiCoSb, whose gaps reach 2.2 eV, it fell short of all 14 measured coefficients, typically by a third. Our checks add no k-points between the lines that a note describes, so a value can occasionally be off by several times what they show, above all where many bands cross near an edge, as in a supercell."}, "notes": ["Each mass is that of one parabolic band with as many electrons and the same conductivity or Seebeck coefficient.", "The values without an axis are for grains of all orientations side by side.", "While one sign of carrier conducts, the coefficient depends on how the relaxation time changes with energy, and not on its length. The second set of values has scattering in proportion to the density of states, which in doped crystals missed measurements by more, nearly always falling short, and sometimes had the wrong sign.", "The highest power factor is sought among the dopings of 10¹⁷ to 10²¹ per cm³ that give the coefficient the carriers' own sign, and leave the Fermi level within 0.5 eV of the gap.", "Doping only moves the Fermi level in the static crystal's bands, which is crude at 10²¹ per cm³. Phonon drag and polarons are left out, and whether the crystal can be so doped or so heated isn't calculated.", "The remaining notes are on the crystal's structure and ground state.", "The gap in r²SCAN is typically 20 to 30% too narrow, by our tests."], "caution": "Some of these results are doubtful; see the notes after them.", "values": {"net_doping_per_cm3": [1e+18, 1e+19, 1e+20, 1e+21], "seebeck_coefficient_microvolt_per_K": {"300 K": [-402, -211, -68, null], "600 K": [-492, -297, -123, null], "900 K": [-545, -348, -164, null]}, "seebeck_coefficient_with_scattering_by_density_of_states_microvolt_per_K": {"300 K": [-356, -170, -42, null], "600 K": [-443, -249, -83, null], "900 K": [-493, -297, -117, null]}, "seebeck_coefficient_by_axis_microvolt_per_K": {"a": {"300 K": [-402, -211, -69, null], "600 K": [-493, -298, -125, null], "900 K": [-549, -352, -169, null]}, "c": {"300 K": [-401, -210, -66, null], "600 K": [-489, -293, -117, null], "900 K": [-536, -339, -151, null]}}, "conductivity_over_relaxation_time_1e18_per_ohm_m_s": {"300 K": [0.056, 0.56, 5.3, null], "600 K": [0.054, 0.54, 5.2, null], "900 K": [0.052, 0.52, 4.9, null]}, "conductivity_over_relaxation_time_by_axis_1e18_per_ohm_m_s": {"a": {"300 K": [0.058, 0.58, 5.5, null], "600 K": [0.056, 0.56, 5.4, null], "900 K": [0.055, 0.54, 5.3, null]}, "c": {"300 K": [0.052, 0.52, 4.8, null], "600 K": [0.05, 0.49, 4.6, null], "900 K": [0.046, 0.46, 4.3, null]}}, "fermi_level_above_the_conduction_band_bottom_eV": {"300 K": [-0.05, 0.01, 0.15, null], "600 K": [-0.17, -0.04, 0.13, null], "900 K": [-0.3, -0.12, 0.11, null]}, "conductivity_mass_in_electron_masses": {"300 K": [0.5, 0.5, 0.53, null], "600 K": [0.52, 0.52, 0.55, null], "900 K": [0.54, 0.55, 0.57, null]}, "seebeck_mass_in_electron_masses": {"300 K": [0.49, 0.49, 0.5, null], "600 K": [0.49, 0.5, 0.5, null], "900 K": [0.5, 0.5, 0.5, null]}, "highest_power_factor_over_relaxation_time_1e10_W_per_m_K2_s": {"300 K": 2.9, "600 K": 7.8, "900 K": 13}, "doping_at_that_power_factor_per_cm3": {"300 K": 3e+19, "600 K": 8e+19, "900 K": 1e+20}, "seebeck_coefficient_at_that_power_factor_microvolt_per_K": {"300 K": -131, "600 K": -138, "900 K": -145}, "gap_of_these_bands_eV": 4.4}, "structure": {"cell": {"a": 4.992, "c": 28.923}, "sites": [["Cs", "3a", 0, 0, 0], ["Zn", "6c", 0, 0, 0.1905], ["B", "3b", 0, 0, 0.5], ["O", "9e", 0.2755, 0, 0.5], ["Cl", "6c", 0, 0, 0.2687]], "relaxed_in": "r²SCAN", "starting_structure": "a calculated one from the Open Quantum Materials Database"}, "ground_state": {"method": "r²SCAN", "program": "dft", "energy_above_hull_meV_per_atom": 11, "magnetic_order": "none"}, "notes_on_the_results": {"notes": ["The bands have a gap of 4.40 eV, against a gap of 4.40 eV without spin–orbit coupling.", "Within 0.3 eV of their bottom, the conduction bands have minima at Γ (one valley).", "The sums count the calculated bands' states within 1.2 eV of the band edges, with BoltzTraP2's limit on the Fermi function's argument (fd._FD_XMAX) set to 60. For the second set, our script finds the mean squared velocity at each energy in bins of 0.005 meV, on up to eight randomly shifted k-meshes.", "BoltzTraP2 interpolated the bands from 524 k-points that symmetry leaves distinct, and misses further points near the edges by about 1 meV. The crystal's lattice planes lie up to 9.6 Å apart, so each k-point near a band edge was put on a line of 16 across the zone, at right angles to those planes. As a check, the sums were repeated with lines of half as many, and with a Fourier series that is smoother from one line to the next, each time with other random shifts. That changes the given tables of Seebeck coefficients and conductivities by 1% or less, with a coefficient's size taken as at least 86 μV/K and at most 500.", "A null Seebeck coefficient at one doping is where the Fermi level would lie over 0.5 eV beyond the gap, which wasn't calculated."]}, "run_times": {"this_property": ["r²SCAN+SOC single point with band energies, 2 runs (9 atoms, 49 k-points): 14 s (bands at 32 k-points) and 33 s (bands at 105 k-points) on 16 vCPUs (Intel Xeon).", "r²SCAN+SOC single point with band energies (9 atoms, 49 k-points, bands at 3 k-points): 22 s on 4 vCPUs (Intel Xeon).", "r²SCAN+SOC single point with band energies, 2 runs (9 atoms, 49 k-points, bands at 215 k-points): 72 to 74 s each on 16 vCPUs (Intel Xeon).", "BoltzTraP2, band interpolation and Boltzmann transport, 3 runs (9 atoms, 18 bands): from 29 s (524 irreducible k-points) to 36 s (268 irreducible k-points) on 4 vCPUs (AMD EPYC), summing to 99 s.", "BoltzTraP2, band interpolation and search for valleys (9 atoms, 18 bands, 100 irreducible k-points): 2 s on 4 vCPUs (AMD EPYC).", "Together these used 60 vCPU-minutes."]}}